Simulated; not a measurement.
{"formula": "Pt5ZnP", "space_group": "P4/mmm", "property": "phonon-limited electrical resistivity", "method": {"name": "Harmonic phonons and their coupling to the electrons by linear response in r²SCAN, without spin–orbit coupling, and then the Boltzmann equation, whose result our own script scales to the converged plasma energy", "program": "dft", "known_error": "In our tests it gave 0.35 to 1.6 times the measured resistivities of 37 compounds, and typically 0.85 times."}, "notes": ["The mesh of phonons stands for a supercell 12 Å wide. The electrons' smearing of 0.4 eV, with which the phonons were calculated, can hide a weak charge-density wave. For the sums over the Fermi surface, the phonons and their coupling were interpolated onto a much denser mesh.", "The resistivity that is given without an axis is the inverse of the conductivity's mean over directions, the mean free path is a mean too, and the plasma energy a root mean square.", "The mean free path isn't scaled to the converged plasma energy, and its convergence with the mesh for the Fermi surface wasn't checked. With an eighth of the points on the mesh for the Fermi surface, the resistivity comes out within 1%, and the wire's differs by under 1%. The full mesh's density of states is within 3% of the converged one. The phonons' own mesh wasn't refined. At q = (0.5, 0, 0), q = (0.5, 0, 0.5), q = (0.5, 0.5, 0) and q = (0.5, 0.5, 0.5) in the reciprocal axes of the cell that is given, where a distortion would double the primitive cell, the phonons are merely interpolated, so an instability there could be missed.", "Spin–orbit coupling is left out, which may matter with Pt.", "In our tests on 20 superconductors, λ in r²SCAN was typically 1.5 times the value inferred from experiment."], "values": {"resistivity_300K_microohm_cm": 19, "resistivity_by_axis_300K_microohm_cm": {"a": 19, "c": 20}, "resistivity_rise_300K_percent_per_K": 0.35, "resistivity_77K_microohm_cm": 3.7, "resistivity_of_8nm_wire_along_best_of_three_axes_300K_microohm_cm": 35, "current_weighted_mean_free_path_300K_nm": 9.5, "drude_lifetime_300K_fs": 13, "electronic_thermal_conductivity_by_wiedemann_franz_300K_W_per_m_K": 39, "plasma_energy_eV": 4.4, "plasma_energy_by_axis_eV": {"a": 4.3, "c": 4.5}, "root_mean_square_fermi_speed_1e6_m_per_s": 0.52, "states_of_both_spins_at_fermi_level_per_eV_per_atom": 0.41, "electron_phonon_coupling_lambda": 0.32, "transport_electron_phonon_coupling": 0.33, "phonon_energy_below_which_half_of_the_transport_coupling_lies_meV": 10, "phonon_energy_below_which_half_of_the_resistivity_at_77K_lies_meV": 9.5}, "structure": {"cell": {"a": 3.888, "c": 6.944}, "sites": [["Pt", "1a", 0, 0, 0], ["Pt", "4i", 0, 0.5, 0.2908], ["Zn", "1c", 0.5, 0.5, 0], ["P", "1b", 0, 0, 0.5]], "relaxed_in": "r²SCAN", "starting_structure": "a calculated one from the Materials Project"}, "ground_state": {"method": "r²SCAN", "program": "dft", "energy_above_hull_meV_per_atom": 0, "magnetic_order": "none"}, "notes_on_the_results": {"notes": ["In μΩ cm, the resistivity is 1207 times the transport coupling, λ_tr, over the square of the plasma energy in eV, times 0.97 for how fully 300 K excites the phonons, and times 0.95 for the rest: the current favours the states that scatter least, and the bands change within kT of the Fermi level. The rise with temperature and the value at 77 K are by Ziman's formula, which at 77 K lay 10 to 80% above the full Boltzmann equation in our tests.", "The wire is a square one along a, the best of three directions at right angles, whose walls scatter every electron diffusely. Wires in other directions may differ: in our two tests on cubic metals, they gave up to 7% more in NiAl, and about twice as much in ReO₃."]}, "run_times": {"this_property": ["r²SCAN single point, 2 runs (7 atoms): 5 s (100 k-points) and 11 s (810 k-points) on 4 vCPUs (AMD EPYC).", "r²SCAN relaxation (7 atoms, 384 k-points, 3 steps): 10 s on 4 vCPUs (AMD EPYC).", "r²SCAN DFPT electron–phonon coupling with its ground state, Boltzmann resistivity and Eliashberg equations (7 atoms, 486 k-points, 18-point q-mesh, 9,216-point fine k- and q-mesh): 5.3 min on 60 vCPUs (Intel Xeon).", "Together these used 5.3 vCPU-hours."]}}